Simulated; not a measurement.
{"series": "Ions by the loss of H from RuCpH(CO)ₙ, in the gas", "what_changes": "the number of CO ligands, n", "about": "These values are gathered from the members' own records, and the series may have further members that aren't given here. A pair of members is compared in the methods that have both. The methods disagree on it if two put it in opposite orders, each by more than any stated margin, and it's otherwise too close to tell if one is within that margin. Signs are counted likewise. A percentage is null where the mean size is within the margin. Agreement between methods doesn't show that they're right.", "quantities": [{"quantity": "the threshold at 0 K of dissociative attachment, with the electron on what is lost, in eV", "methods_and_checks": ["A threshold is the least energy that an electron has to bring for the parts at rest, with no barrier or resonance calculated, and a negative one means that the step gives out energy. Single points in PySCF, in a triple-zeta basis with diffuse functions (quadruple zeta for CCSD(T)), on ωB97X-D3(BJ) structures, with a shared spin–orbit shift and, unless the value is vertical, zero-point energy. A member may never have been made. Each ion has the lowest form that any start reached. Other isomers weren't searched for, and may lie lower. Thresholds of attachment aren't checked against measurements."], "members": [{"member": "e⁻ + RuCpH → RuCp + H⁻", "ωB97M-V": 2.4, "PBE0-D3(BJ)": 2.49, "r²SCAN-D4": 2.57, "B2GP-PLYP-D3(BJ)": 2.66, "CCSD(T)": 2.57}, {"member": "e⁻ + RuCpH(CO) → RuCp(CO) + H⁻", "ωB97M-V": 2.22, "PBE0-D3(BJ)": 2.3, "r²SCAN-D4": 2.31, "B2GP-PLYP-D3(BJ)": 2.51, "CCSD(T)": 2.34}, {"member": "e⁻ + RuCpH(CO)2 → RuCp(CO)2 + H⁻", "ωB97M-V": 2.41, "PBE0-D3(BJ)": 2.48, "r²SCAN-D4": 2.44, "B2GP-PLYP-D3(BJ)": 2.68}], "agreement": {"margin": 0.05, "all methods": {"on_each_member's_sign": {"agree": 3, "disagree": 0}, "on_each_pair's_order": {"agree": 2, "disagree": 0, "too_close_to_tell": 1}}, "PBE0-D3(BJ) against ωB97M-V": {"on_each_member's_sign": {"agree": 3, "disagree": 0}, "on_each_pair's_order": {"agree": 2, "disagree": 0, "too_close_to_tell": 1}, "mean_difference": 0.08, "mean_absolute_difference_as_percent_of_the_mean_size": 3.4, "mean_absolute_difference_in_changes_between_members_as_percent_of_their_mean_size": 10.5}, "r²SCAN-D4 against ωB97M-V": {"on_each_member's_sign": {"agree": 3, "disagree": 0}, "on_each_pair's_order": {"agree": 2, "disagree": 0, "too_close_to_tell": 1}, "mean_difference": 0.0967, "mean_absolute_difference_as_percent_of_the_mean_size": 4.1, "mean_absolute_difference_in_changes_between_members_as_percent_of_their_mean_size": 73.7}, "B2GP-PLYP-D3(BJ) against ωB97M-V": {"on_each_member's_sign": {"agree": 3, "disagree": 0}, "on_each_pair's_order": {"agree": 2, "disagree": 0, "too_close_to_tell": 1}, "mean_difference": 0.273, "mean_absolute_difference_as_percent_of_the_mean_size": 11.7, "mean_absolute_difference_in_changes_between_members_as_percent_of_their_mean_size": 15.8}, "CCSD(T) against ωB97M-V": {"on_each_member's_sign": {"agree": 2, "disagree": 0}, "on_each_pair's_order": {"agree": 1, "disagree": 0}, "mean_difference": 0.145, "mean_absolute_difference_as_percent_of_the_mean_size": 6.3, "mean_absolute_difference_in_changes_between_members_as_percent_of_their_mean_size": 27.8}}}, {"quantity": "the threshold at 0 K of dissociative ionisation, in eV", "methods_and_checks": ["A threshold is the least energy that an electron has to bring for the parts at rest, with no barrier or resonance calculated, and a negative one means that the step gives out energy. Single points in PySCF, in a triple-zeta basis with diffuse functions (quadruple zeta for CCSD(T)), on ωB97X-D3(BJ) structures, with a shared spin–orbit shift and, unless the value is vertical, zero-point energy. A member may never have been made. Each ion has the lowest form that any start reached. Other isomers weren't searched for, and may lie lower. The check that follows covers only the members that are marked as within it. On 16 measured thresholds of dissociative ionisation (of halomethanes, three hydrides and three carbonyls), ωB97M-V is off by a mean of 0.25 eV (2.1%), which passes the limit of 3% that was set beforehand, as do its trends."], "members": [{"member": "e⁻ + RuCpH → RuCp⁺ + H + 2 e⁻", "ωB97M-V": 8.9, "PBE0-D3(BJ)": 8.81, "r²SCAN-D4": 8.98, "B2GP-PLYP-D3(BJ)": 8.77, "CCSD(T)": 8.95}, {"member": "e⁻ + RuCpH(CO) → RuCp(CO)⁺ + H + 2 e⁻", "ωB97M-V": 9.37, "PBE0-D3(BJ)": 9.39, "r²SCAN-D4": 9.57, "B2GP-PLYP-D3(BJ)": 9.39, "CCSD(T)": 9.43}, {"member": "e⁻ + RuCpH(CO)2 → RuCp(CO)2⁺ + H + 2 e⁻", "ωB97M-V": 9.94, "PBE0-D3(BJ)": 10.0, "r²SCAN-D4": 10.18, "B2GP-PLYP-D3(BJ)": 10.08}], "agreement": {"margin": 0.05, "all methods": {"on_each_member's_sign": {"agree": 3, "disagree": 0}, "on_each_pair's_order": {"agree": 3, "disagree": 0}}, "PBE0-D3(BJ) against ωB97M-V": {"on_each_member's_sign": {"agree": 3, "disagree": 0}, "on_each_pair's_order": {"agree": 3, "disagree": 0}, "mean_difference": -0.00333, "mean_absolute_difference_as_percent_of_the_mean_size": 0.6, "mean_absolute_difference_in_changes_between_members_as_percent_of_their_mean_size": 14.4}, "r²SCAN-D4 against ωB97M-V": {"on_each_member's_sign": {"agree": 3, "disagree": 0}, "on_each_pair's_order": {"agree": 3, "disagree": 0}, "mean_difference": 0.173, "mean_absolute_difference_as_percent_of_the_mean_size": 1.8, "mean_absolute_difference_in_changes_between_members_as_percent_of_their_mean_size": 15.4}, "B2GP-PLYP-D3(BJ) against ωB97M-V": {"on_each_member's_sign": {"agree": 3, "disagree": 0}, "on_each_pair's_order": {"agree": 3, "disagree": 0}, "mean_difference": 0.01, "mean_absolute_difference_as_percent_of_the_mean_size": 1.0, "mean_absolute_difference_in_changes_between_members_as_percent_of_their_mean_size": 26.0}, "CCSD(T) against ωB97M-V": {"on_each_member's_sign": {"agree": 2, "disagree": 0}, "on_each_pair's_order": {"agree": 1, "disagree": 0}, "mean_difference": 0.055, "mean_absolute_difference_as_percent_of_the_mean_size": 0.6, "mean_absolute_difference_in_changes_between_members_as_percent_of_their_mean_size": 2.1}}}, {"quantity": "the threshold at 0 K of dissociative attachment, with the electron on what remains, in eV", "methods_and_checks": ["A threshold is the least energy that an electron has to bring for the parts at rest, with no barrier or resonance calculated, and a negative one means that the step gives out energy. Single points in PySCF, in a triple-zeta basis with diffuse functions (quadruple zeta for CCSD(T)), on ωB97X-D3(BJ) structures, with a shared spin–orbit shift and, unless the value is vertical, zero-point energy. A member may never have been made. Each ion has the lowest form that any start reached. Other isomers weren't searched for, and may lie lower. Thresholds of attachment aren't checked against measurements."], "members": [{"member": "e⁻ + RuCpH → RuCp⁻ + H", "note": "The methods disagree on the spin of RuCp⁻: in CCSD(T) the triplet, at the neutral's structure, is 0.06 eV below the relaxed quintet that is given, in electronic energy. The methods disagree on the spin of RuCp⁻: the triplet is lower in B2GP-PLYP-D3(BJ), by up to 0.09 eV. The relaxed RuCp⁻ is taken as the quintet in every method.", "ωB97M-V": 2.68, "PBE0-D3(BJ)": 2.53, "r²SCAN-D4": 2.55, "B2GP-PLYP-D3(BJ)": 2.78, "CCSD(T)": 2.75}, {"member": "e⁻ + RuCpH(CO) → RuCp(CO)⁻ + H", "ωB97M-V": 1.89, "PBE0-D3(BJ)": 1.68, "r²SCAN-D4": 1.65, "B2GP-PLYP-D3(BJ)": 1.63, "CCSD(T)": 1.77}, {"member": "e⁻ + RuCpH(CO)2 → RuCp(CO)2⁻ + H", "ωB97M-V": 1.44, "PBE0-D3(BJ)": 1.29, "r²SCAN-D4": 1.26, "B2GP-PLYP-D3(BJ)": 1.03}], "agreement": {"margin": 0.05, "all methods": {"on_each_member's_sign": {"agree": 3, "disagree": 0}, "on_each_pair's_order": {"agree": 3, "disagree": 0}}, "PBE0-D3(BJ) against ωB97M-V": {"on_each_member's_sign": {"agree": 3, "disagree": 0}, "on_each_pair's_order": {"agree": 3, "disagree": 0}, "mean_difference": -0.17, "mean_absolute_difference_as_percent_of_the_mean_size": 8.5, "mean_absolute_difference_in_changes_between_members_as_percent_of_their_mean_size": 4.8}, "r²SCAN-D4 against ωB97M-V": {"on_each_member's_sign": {"agree": 3, "disagree": 0}, "on_each_pair's_order": {"agree": 3, "disagree": 0}, "mean_difference": -0.183, "mean_absolute_difference_as_percent_of_the_mean_size": 9.2, "mean_absolute_difference_in_changes_between_members_as_percent_of_their_mean_size": 8.9}, "B2GP-PLYP-D3(BJ) against ωB97M-V": {"on_each_member's_sign": {"agree": 3, "disagree": 0}, "on_each_pair's_order": {"agree": 3, "disagree": 0}, "mean_difference": -0.19, "mean_absolute_difference_as_percent_of_the_mean_size": 12.8, "mean_absolute_difference_in_changes_between_members_as_percent_of_their_mean_size": 41.1}, "CCSD(T) against ωB97M-V": {"on_each_member's_sign": {"agree": 2, "disagree": 0}, "on_each_pair's_order": {"agree": 1, "disagree": 0}, "mean_difference": -0.025, "mean_absolute_difference_as_percent_of_the_mean_size": 4.2, "mean_absolute_difference_in_changes_between_members_as_percent_of_their_mean_size": 24.1}}}]}